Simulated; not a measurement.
{"formula": "ThPb3", "space_group": "Pm-3m", "property": "phonon spectrum", "method": {"name": "harmonic phonons by finite displacements in r²SCAN", "program": "The DFT code for the forces and phonopy 4.13 for the interpolation, with our own scripts for the force constants and sums", "known_error": "In our tests on crystals that r²SCAN makes metals without moments, the entropy at 298 K was typically 2% from the measured one and at worst 13% too low (13 crystals), the highest optical frequency at Γ, without any longitudinal shift, typically 4% and at worst 14% (14), and the zone's boundary wasn't tested."}, "notes": ["The force constants are from frozen waves at 5 distinct wavevectors, on a superlattice that is at least 13 Å across.", "The electrons are smeared by 0.15 eV, which weakens any anomaly that comes from the Fermi surface.", "The sums over the modes are given whether or not the crystal survives to each temperature, and leave out anharmonicity, thermal expansion and the electrons' part.", "The k-points can move a metal's low modes far: in our tests a denser mesh raised one by half in one metal, and made a large imaginary one real in another.", "An instability that the Fermi surface causes between the calculated wavevectors could be missed, as could a weak one to a uniform strain.", "The Debye temperature is that of a Debye spectrum with the same mean frequency, and can lie far from the usual one, which rests on the sound waves.", "The dispersion's lines are in the reciprocal axes of the conventional cell, and run from Γ up to the wave that doubles the primitive cell. A point with * is interpolated, which is least sure for the lowest branches, and can make a real mode imaginary.", "The vibrations are calculated without spin–orbit coupling, which can shift them with such heavy atoms."], "caution": "The crystal's structure or ground state is in some doubt; see the notes after the results.", "structure": {"cell": {"a": 4.894}, "sites": [["Th", "1a", 0, 0, 0], ["Pb", "3c", 0, 0.5, 0.5]], "relaxed_in": "r²SCAN", "starting_structure": "a measured one from the Crystallography Open Database"}, "values": {"has_imaginary_modes": false, "highest_frequency_cm-1": 105, "optical_frequencies_at_gamma_cm-1": [68, 68, 68, 74, 74, 74, 103, 103, 103], "frequencies_at_zone_boundary_cm-1": {"M": [30, 30, 40, 40, 55, 70, 73, 73, 82, 86, 96, 96], "R": [38, 38, 38, 47, 47, 57, 57, 57, 80, 105, 105, 105], "X": [39, 39, 49, 49, 56, 71, 73, 80, 83, 83, 89, 89]}, "dispersion_cm-1": {"(ζ, 0, 0)": {"ζ = 0": [0, 0, 0, 68, 68, 68, 74, 74, 74, 103, 103, 103], "ζ = 1/8*": [11, 11, 21, 66, 66, 67, 73, 74, 74, 101, 101, 101], "ζ = 1/4*": [22, 22, 39, 61, 61, 66, 73, 76, 76, 95, 97, 97], "ζ = 3/8*": [32, 32, 52, 54, 54, 67, 72, 80, 80, 87, 92, 92], "ζ = 1/2": [39, 39, 49, 49, 56, 71, 73, 80, 83, 83, 89, 89]}, "(ζ, ζ, 0)": {"ζ = 0": [0, 0, 0, 68, 68, 68, 74, 74, 74, 103, 103, 103], "ζ = 1/8*": [6, 15, 32, 65, 65, 66, 72, 74, 76, 98, 100, 101], "ζ = 1/4*": [14, 28, 48, 56, 62, 67, 68, 74, 81, 90, 92, 99], "ζ = 3/8*": [24, 36, 38, 45, 60, 64, 73, 80, 81, 85, 90, 97], "ζ = 1/2": [30, 30, 40, 40, 55, 70, 73, 73, 82, 86, 96, 96]}, "(ζ, ζ, ζ)": {"ζ = 0": [0, 0, 0, 68, 68, 68, 74, 74, 74, 103, 103, 103], "ζ = 1/8*": [13, 13, 38, 63, 63, 67, 71, 75, 75, 95, 100, 100], "ζ = 1/4": [26, 26, 48, 54, 54, 64, 73, 73, 77, 86, 98, 98], "ζ = 3/8*": [36, 36, 42, 49, 49, 59, 62, 62, 81, 96, 102, 102], "ζ = 1/2": [38, 38, 38, 47, 47, 57, 57, 57, 80, 105, 105, 105]}}, "density_of_states": {"bin_width_cm-1": 10, "percent_of_modes": [0, 2, 5, 12, 9, 12, 13, 15, 13, 15, 3]}, "mean_frequency_cm-1": 65, "mean_frequency_by_element_cm-1": {"Th": 57, "Pb": 68}, "debye_temperature_of_the_mean_frequency_K": 125, "widest_gap_cm-1": 0, "zero_point_energy_meV_per_atom": 12.1, "vibrational_free_energy_meV_per_atom": {"50 K": 9, "100 K": -3, "200 K": -43, "298 K": -95, "600 K": -301, "1000 K": -634}, "vibrational_entropy_J_per_K_mol_atoms": {"50 K": 15.0, "100 K": 29.7, "200 K": 46.2, "298 K": 56.1, "600 K": 73.4, "1000 K": 86.1}, "isochoric_heat_capacity_J_per_K_mol_atoms": {"50 K": 18.5, "100 K": 23.0, "200 K": 24.4, "298 K": 24.7, "600 K": 24.9, "1000 K": 24.9}, "isochoric_specific_heat_at_298_K_J_per_g_K": 0.116, "mean_on_site_force_constant_N_per_m": {"Th": 54, "Pb": 61}, "rms_displacement_along_one_axis_at_298_K_Å": {"Th": 0.149, "Pb": 0.127}, "rms_displacement_along_one_axis_at_0_K_Å": {"Th": 0.041, "Pb": 0.038}}, "ground_state": {"method": "r²SCAN", "program": "dft", "energy_above_hull_meV_per_atom": 0, "magnetic_order": "none"}, "notes_on_the_results": {"notes": ["The zone's boundary is listed only where a wave doubles the cell. The softest mode there has 58% of its kinetic energy on Th and 42% on Pb. Th moves furthest.", "The spectrum has no gap wider than 6 cm⁻¹.", "The remaining notes are on the crystal's structure and ground state.", "Spin–orbit coupling takes the ground state's density of states at the Fermi level from 0.76 to 0.95 per eV per atom. So large a change may come from a sharp peak, and is then unreliable."]}, "run_times": {"this_property": ["r²SCAN single point (4 atoms, 12×12×12 k-mesh): 9 s on 4 vCPUs (AMD EPYC).", "r²SCAN single point, 8 runs: from 27 s (4 atoms, 12×12×12 k-mesh) to 4.0 min (16 atoms, 432 k-points) on 16 vCPUs (Intel Xeon), summing to 12 min.", "phonopy, phonon spectrum and thermal properties from given force constants (4 atoms): 1 s on 4 vCPUs (Intel Xeon).", "phonopy, phonon density of states from given force constants (4 atoms): 1 s on 4 vCPUs (Intel Xeon).", "phonopy, phonon dispersion from given force constants (4 atoms): 2 s on 4 vCPUs (Intel Xeon).", "Together these used 3.2 vCPU-hours."]}}